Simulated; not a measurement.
{"formula": "WSeS", "space_group": "P-6m2", "property": "point defect", "of": {"defect": "interstitial Se"}, "method": {"name": "HSE06 supercell at one k-point, with the atoms held where r²SCAN+rVV10 left them after a search in PBEsol, and corrected for its size", "program": "VASP 6.6.1, with our DFT code for the band gap and the permittivities, and pydefect 0.10.1 for the correction", "known_error": "This sort of defect wasn't checked systematically, but donors' levels deeper than 0.1 eV were 0.3 eV from measured ones on average, and anion vacancies' 0.5 eV."}, "notes": ["Charges from +2 to −2 were calculated, in a supercell of 54 atoms whose images lie 9.7 Å apart. There, at one mean-value k-point, away from Γ, VASP relaxed 37 defect structures with PBEsol, and then, with r²SCAN+rVV10, the best at each charge that the defect held. A relaxation stops, often at its first step in the second functional, once it is predicted to gain under 4 meV more in the first or 8 meV in the second, and that gain is counted. One that runs out of steps may have up to 50 meV left. The size correction (after Kumagai and Oba) uses a static permittivity of 6.0 to 14.1 by axis.", "Only its likeliest places were calculated, so a lower one may have been missed. Only the nearest neighbours are listed, so longer bonds may be left out.", "Each charge's spin was chosen at a k-point that splits degenerate levels, and in PBEsol unless another came close there, so a higher one may be the true one.", "The remaining notes are on the crystal's structure and ground state.", "With spin–orbit coupling a gap in r²SCAN+rVV10 is usually too narrow, so it needn't be nearer the real one than the gap without."], "caution": "The crystal's structure or ground state is in some doubt; see the notes after the results.", "values": {"host_band_gap_eV": 1.18, "stable_charges": [0], "transition_levels": []}, "structure": {"cell": {"a": 3.232, "c": 12.826}, "sites": [["W", "1a", 0, 0, 0], ["W", "1d", "1/3", "2/3", 0.5], ["Se", "2g", 0, 0, 0.3682], ["S", "2h", "1/3", "2/3", 0.1203]], "relaxed_in": "r²SCAN+rVV10", "starting_structure": "a calculated one from the Alexandria database"}, "ground_state": {"method": "r²SCAN+rVV10", "program": "our DFT code", "energy_above_hull_meV_per_atom": 13, "magnetic_order": "none"}, "notes_on_the_results": {"notes": ["VASP then ran HSE06 on six of the defect's structures and on the perfect cell, with the atoms held. Those are the states that were stable in r²SCAN or might become so, and the hybrid hasn't tested any other charge. The valence-band top is the perfect cell's highest level, moved by r²SCAN's step from its k-point to the true top, and the gap of 1.2 eV is HSE06's by our DFT code. These values leave out spin–orbit coupling, which narrows the ground state's gap by 0.11 eV.", "The defect is neutral at every Fermi level, with no level found in the gap. No positive state was found to be stable in the gap (though the crossing (+1/0) lies only 0.23 eV inside the valence band). No negative state was found to be stable in the gap (though the crossing (0/−1) lies only 0.34 eV inside the conduction band).", "At a charge of 0, it has 3 W at 2.53 to 2.56 Å, and one S atom has moved 3.1 Å away from it.", "At a charge of 0 at least one starting structure didn't settle, or rearranged the whole cell, and is left out. At charges of +2, 0 and −2, nine of the structures began with this Se exchanged with a nearby S. Low-lying results were relaxed at neighbouring charges too. At least one of those runs didn't settle, or rearranged the whole cell, and is left out. The promising ones were relaxed with r²SCAN+rVV10 too, and were to count only where they lay over 0.05 eV below the best other structure. In VASP's runs with r²SCAN+rVV10, those led to a lower structure than the rest of the search did, by 0.38 eV at 0 and 0.50 eV at −1. At 0 and −1 the hybrid was run both on the best of those structures and on the best other one, and took the lower by its own energies. At 0 and −1 this Se has taken the place of one S, and lies 0.12 Å from that site. So the defect is there really Se on S's site, with an interstitial S 3.17 to 3.24 Å away. At 0 that S has 1 S at 1.90 Å. At −1 that S is bonded to one of the host's S, at 1.89 Å. No barrier between the forms was calculated, so a higher one may persist, with other levels. Once this Se has the site of one S, and that atom lies about 3.5 Å away or more, the two are taken as separate defects, and aren't counted here. Those may together cost less.", "The remaining notes are on the crystal's structure and ground state.", "The crystal's relaxation began in space group P3m1 with 6 atoms in the primitive cell, and ended within 0.03 Å of the higher symmetry of space group P-6m2.", "At its size, the gap in r²SCAN+rVV10 is typically 20 to 40% too narrow, by our tests, and can be under half the real one."]}, "run_times": {"this_property": ["Our DFT code, r²SCAN single point, 2 runs (6 atoms): 5 s (98 k-points) and 6 s (432 k-points) on 4 vCPUs (AMD EPYC).", "Our DFT code, r²SCAN single point with band energies, 3 runs (6 atoms): from 6 s (243 k-points, bands at 4 k-points) to 14 s (300 k-points, bands at 124 k-points) on 4 vCPUs (AMD EPYC), summing to 28 s.", "Our DFT code, HSE06 single point with band energies (6 atoms, 243 k-points, bands at 1 k-point): 45 s on 16 vCPUs (AMD EPYC).", "Our DFT code, HSE06 single point (6 atoms, 243 k-points): 25 s on 16 vCPUs (AMD EPYC).", "Our DFT code, r²SCAN DFPT Γ-point phonons, permittivity and Born charges with their ground state (6 atoms, 300 k-points, further k-points of its own for the field's response): 20 s on 16 vCPUs (AMD EPYC).", "pydefect, finite-size charge corrections, 36 runs: 2 to 4 s each on 4 vCPUs, summing to 1.8 min.", "Its runs, timed or not, include those on the perfect crystal, and the semilocal search for the defect's structures."]}}